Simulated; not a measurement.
{"material": "RuO₂ on Si(001)", "family": "metallic compounds on silicon and germanium", "design": {"semiconductor": "Si", "face": "(001)", "contact": "RuO2"}, "name": "RuO₂ on Si(001)", "semiconductor": "Si", "semiconductor_face": "(001)", "contact": "RuO2", "contact_structure": "rutile type", "contact_space_group": "P4_2/mnm", "spin": "none, so any magnetic order is left out", "terminating_element": null, "segregated_element": null, "method": "Periodic cells of alternating semiconductor and contact, each with two interfaces and its own orientation of the contact, which takes the strain. The learned potential PET-MAD chose each cell's endings and arrangement. Our DFT code then relaxed all but the semiconductor's middle in r²SCAN (PAW, 480 eV). A barrier joins r²SCAN's Fermi level to the bulk's HSE06 band edges through the electrostatic potential in that middle, with spin–orbit coupling in the valence edge. It and the interface energy are means of the cell's two interfaces. The interface energy is against the bulk semiconductor and the strained contact, whose strain energy is the learned potential's, at the chemical potentials given, and against the pure element for any added atoms. A relaxation has settled once its forces are under 0.12 eV/Å and the next step promises under 0.03 eV, or once they are under 0.35 eV/Å and two steps have gained under 0.03 eV.", "check_against_measurements": {"summary": "This method failed its comparison with measurements on such contacts. Against published barriers of 12 compound contacts on Si and Ge, half of them sputtered nitrides and most with one reading, it was 0.30 eV off (root mean square). The difference between two contacts was 0.36 eV off, which is worse than the 0.26 eV of predicting none, and had the right sign in only 7 of 18 pairs that differ by 0.2 eV or more. Three of the nitrides, including the worst miss, had an amorphous layer at the interface, which the calculation lacks, but it fails without them too. SiGe and interface energies are unchecked. So these values are this method's, and aren't known to be a real contact's.", "properties": {}}, "notes": ["every interface is clean and at 0 K; the search lets the outer 3 to 4 Å of each crystal mix, which for a reactive metal can take up most or all of the contact, as that may be only 11 Å thick", "the search is short and can miss the lowest arrangement, and the barriers have no image lowering or band bending", "the k-mesh is shifted to leave out the zone's centre, so states at a band's very edge aren't sampled; a negative barrier means that the Fermi level lies in the band, and its size is rough", "VASP supplied the band edges' small steps from the k-mesh to the true extrema, and the spin–orbit shift"], "caution": "Some of these results are doubtful; see the notes after them.", "electron_barrier_eV": 0.57, "hole_barrier_eV": 0.55, "hse06_band_gap_eV": 1.12, "interface_energy_J_per_m2": -3.91, "values_are": "means over the cells", "cells_without_a_result": 0, "barrier_standard_error_eV": 0.13, "barrier_standard_error_is": "from these cells' scatter", "chemical_potentials_against_the_elements_eV": {"Si": 0.0, "Ru": -1.77, "O": -0.89}, "cells": [{"contact_face": "(001)", "contact_strains_percent": [-4.0, -4.0], "area_angstrom2": 74.0, "formula": "O73Ru31Si89", "electron_barrier_eV": 0.87, "hole_barrier_eV": 0.25, "interface_energy_J_per_m2": -4.22, "rough_electron_barriers_at_the_semiconductors_upper_and_lower_faces_from_the_field_in_its_middle_eV": [0.72, 1.02], "k_mesh": [4, 4, 1], "largest_force_eV_per_angstrom": 0.241, "relaxation_settled": true, "thickest_mixed_layer_angstrom": 3.3, "contact_atoms": 104, "contact_atoms_over_3.6_angstrom_from_the_semiconductors": 41, "structure_from_the_learned_potential": {"lattice_angstrom": [[3.846, 7.693, 0.0], [-7.693, 3.846, 0.0], [-1.825, 0.217, 37.609]], "species": ["O", "Ru", "O", "O", "O", "O", "O", "Ru", "Ru", "O", "O", "Ru", "Ru", "Ru", "Ru", "Ru", "O", "O", "O", "O", "O", "O", "O", "Si", "Si", "Si", "Ru", "O", "Si", "O", "O", "O", "O", "O", "O", "Si", "Si", "Ru", "O", "O", "Si", "O", "Si", "Si", "O", "Si", "Si", "Si", "Si", "Si", "Si", "Si", "Si", "Si", "Si", "Si", "Si", "Si", "Si", "Si", "Si", "Si", "Si", "Si", "Si", "Si", "Si", "Si", "Si", "Si", "Si", "Si", "Si", "Si", "Si", "Si", "Si", "Si", "Si", "Si", "Si", "Si", "Si", "Si", "Si", "Si", "Si", "Si", "Si", "Si", "Si", "Si", "Si", "Si", "Si", "Si", "Si", "Si", "Si", "Si", "Si", "Si", "Si", "Si", "Si", "Si", "Si", "Si", "Si", "Si", "Si", "Si", "Si", "Si", "Si", "Si", "Si", "Si", "O", "Si", "Si", "Ru", "O", "O", "O", "O", "Si", "Si", "O", "Si", "Si", "O", "Si", "O", "O", "O", "O", "O", "Ru", "Ru", "O", "O", "Ru", "O", "Ru", "O", "O", "O", "O", "O", "O", "Ru", "Ru", "O", "Ru", "Ru", "O", "Ru", "Ru", "Ru", "Ru", "O", "O", "O", "O", "O", "O", "O", "O", "O", "O", "O", "O", "O", "O", "O", "O", "Ru", "Ru", "Ru", "Ru", "Ru", "Ru", "Ru", "Ru", "O", "O", "O", "O", "O", "O", "O", "O"], "cartesian_positions_angstrom": [[-4.505, 9.89, -15.661], [0.699, 4.043, -15.679], [0.105, 5.803, -15.674], [-6.454, 6.054, -15.686], [-0.437, 7.999, -15.65], [-5.632, 3.819, -15.637], [-1.8, 1.966, -15.617], [2.625, 7.845, -15.589], [-1.021, 9.777, -15.558], [-3.908, 7.653, -15.492], [-2.755, 4.076, -15.473], [-3.529, 5.808, -15.382], [-5.229, 8.69, -14.38], [0.874, 6.915, -14.302], [-5.556, 5.212, -14.267], [-2.934, 2.566, -14.246], [-2.208, 9.432, -14.074], [0.015, 0.462, -13.987], [-0.748, 4.494, -13.587], [-3.031, 6.112, -13.332], [-5.331, 7.005, -13.181], [-0.843, 7.251, -13.17], [1.491, 8.524, -13.078], [-1.502, 5.708, -12.814], [-1.57, 8.723, -12.817], [-0.823, 0.525, -12.611], [0.944, 4.792, -12.385], [-5.375, 4.532, -12.336], [-3.996, 7.182, -12.154], [-0.582, 9.696, -12.008], [-2.786, 8.247, -11.887], [-0.301, 1.767, -11.729], [3.165, 6.984, -11.553], [-5.064, 8.258, -11.211], [-3.736, 6.097, -10.909], [-4.78, 4.789, -10.886], [0.028, 6.285, -10.804], [-1.917, 4.979, -10.591], [-0.138, 3.922, -10.552], [0.135, 7.868, -10.548], [2.913, 5.831, -10.455], [-3.658, 3.66, -10.446], [-0.111, 9.563, -10.372], [-0.263, 2.327, -10.211], [-3.48, 9.595, -9.503], [-6.011, 5.601, -8.996], [-1.954, 9.61, -8.872], [-2.113, 1.931, -8.853], [1.359, 5.826, -8.633], [-1.176, 5.874, -8.632], [-5.775, 7.602, -7.611], [-1.892, 3.86, -7.521], [-5.807, 3.825, -7.485], [1.906, 7.756, -7.442], [-1.849, 7.755, -7.437], [0.025, 7.725, -6.056], [-3.839, 3.881, -6.161], [-3.856, 7.672, -6.182], [-7.7, 3.839, -6.108], [0.034, 3.805, -6.147], [0.0, 9.616, -4.76], [-3.846, 5.77, -4.76], [-3.846, 9.616, -4.76], [0.0, 1.923, -4.76], [0.0, 5.77, -4.76], [1.923, 5.77, -3.4], [-1.923, 1.923, -3.4], [-1.923, 5.77, -3.4], [-1.923, 9.616, -3.4], [-5.77, 5.77, -3.4], [1.923, 7.693, -2.04], [-1.923, 3.846, -2.04], [-1.923, 7.693, -2.04], [-5.77, 3.846, -2.04], [-5.77, 7.693, -2.04], [-3.846, 7.693, -0.68], [-7.693, 3.846, -0.68], [0.0, 3.846, -0.68], [0.0, 7.693, -0.68], [-3.846, 3.846, -0.68], [-3.846, 9.616, 0.68], [0.0, 1.923, 0.68], [0.0, 5.77, 0.68], [0.0, 9.616, 0.68], [-3.846, 5.77, 0.68], [-1.923, 5.77, 2.04], [-1.923, 9.616, 2.04], [-5.77, 5.77, 2.04], [1.923, 5.77, 2.04], [-1.923, 1.923, 2.04], [-1.923, 7.693, 3.4], [-5.77, 3.846, 3.4], [-5.77, 7.693, 3.4], [1.923, 7.693, 3.4], [-1.923, 3.846, 3.4], [0.0, 3.846, 4.76], [0.0, 7.693, 4.76], [-3.846, 3.846, 4.76], [-3.846, 7.693, 4.76], [-3.846, 11.539, 4.76], [-0.042, 5.759, 6.144], [0.059, 9.614, 6.101], [-3.821, 5.762, 6.168], [-3.897, 9.608, 6.104], [0.003, 1.945, 6.104], [-1.914, 9.601, 7.347], [-5.795, 5.819, 7.478], [1.863, 5.71, 7.517], [-1.868, 1.961, 7.519], [-1.909, 5.721, 7.617], [-5.799, 3.83, 8.671], [1.956, 7.677, 8.796], [-1.989, 7.76, 8.799], [1.865, 3.803, 8.964], [-1.885, 3.797, 9.076], [-0.025, 8.2, 9.964], [-3.774, 10.865, 9.979], [-4.007, 3.682, 10.166], [-4.011, 2.072, 10.461], [-3.477, 8.497, 10.487], [-0.276, 3.397, 10.873], [-5.603, 7.901, 11.226], [0.083, 7.386, 11.358], [-7.414, 3.939, 11.399], [-4.26, 4.535, 11.593], [-2.636, 8.385, 12.015], [-4.952, 5.92, 12.199], [-0.007, 1.43, 12.265], [-1.832, 5.916, 12.274], [-1.2, 4.527, 12.699], [0.668, 7.918, 12.746], [-2.775, 1.778, 12.926], [-4.031, 8.234, 12.931], [2.027, 7.096, 13.033], [-6.252, 5.445, 13.077], [-4.089, 6.514, 13.6], [-2.218, 3.947, 13.893], [-0.062, 4.639, 13.892], [-2.11, 7.047, 13.892], [1.753, 5.275, 13.985], [-4.0, 9.455, 13.999], [-0.282, 7.62, 14.016], [-3.946, 3.11, 14.059], [-1.815, 10.302, 14.069], [-1.116, 0.996, 14.28], [1.982, 4.017, 15.501], [0.101, 0.18, 15.517], [-0.649, 2.404, 15.525], [-4.409, 4.338, 15.542], [-1.798, 5.991, 15.516], [-2.426, 8.169, 15.527], [-2.943, 9.982, 15.549], [-1.13, 4.234, 15.575], [-3.605, 2.145, 15.655], [0.8, 8.037, 15.674], [-5.074, 6.1, 15.598], [1.387, 6.275, 15.66], [-2.153, 7.082, 17.125], [1.762, 5.146, 17.179], [-4.009, 3.272, 17.199], [-0.183, 1.317, 17.16], [-3.948, 6.499, 17.134], [-0.034, 4.563, 17.171], [-1.947, 10.371, 17.186], [1.872, 8.411, 17.24], [-0.362, 7.656, 17.24], [-4.127, 9.572, 17.164], [-2.223, 3.87, 17.167], [-6.092, 5.745, 17.183], [-1.79, 5.986, 18.753], [-5.586, 7.906, 18.789], [-3.649, 2.161, 18.804], [-7.496, 4.064, 18.755], [-2.488, 8.173, 18.75], [1.406, 6.243, 18.798], [-4.394, 4.352, 18.788], [-0.536, 2.41, 18.768], [-1.142, 4.209, 18.763], [-4.995, 6.129, 18.83], [0.759, 8.031, 18.815], [-3.063, 9.964, 18.775], [-2.151, 7.094, 20.349], [1.788, 5.14, 20.391], [-4.022, 3.286, 20.378], [-0.194, 1.285, 20.345], [-3.905, 6.502, 20.4], [-0.033, 4.549, 20.362], [-1.949, 10.35, 20.355], [1.876, 8.39, 20.349], [-0.328, 7.677, 20.382], [-4.131, 9.565, 20.374], [-2.255, 3.867, 20.336], [-6.094, 5.751, 20.428]]}, "structure_relaxed_in_r2scan": {"lattice_angstrom": [[3.846, 7.693, 0.0], [-7.693, 3.846, 0.0], [-1.834, 0.262, 37.632]], "species": ["O", "Ru", "O", "O", "O", "O", "O", "Ru", "Ru", "O", "O", "Ru", "Ru", "Ru", "Ru", "Ru", "O", "O", "O", "O", "O", "O", "O", "Si", "Si", "Si", "Ru", "O", "Si", "O", "O", "O", "O", "O", "O", "Si", "Si", "Ru", "O", "O", "Si", "O", "Si", "Si", "O", "Si", "Si", "Si", "Si", "Si", "Si", "Si", "Si", "Si", "Si", "Si", "Si", "Si", "Si", "Si", "Si", "Si", "Si", "Si", "Si", "Si", "Si", "Si", "Si", "Si", "Si", "Si", "Si", "Si", "Si", "Si", "Si", "Si", "Si", "Si", "Si", "Si", "Si", "Si", "Si", "Si", "Si", "Si", "Si", "Si", "Si", "Si", "Si", "Si", "Si", "Si", "Si", "Si", "Si", "Si", "Si", "Si", "Si", "Si", "Si", "Si", "Si", "Si", "Si", "Si", "Si", "Si", "Si", "Si", "Si", "Si", "Si", "Si", "O", "Si", "Si", "Ru", "O", "O", "O", "O", "Si", "Si", "O", "Si", "Si", "O", "Si", "O", "O", "O", "O", "O", "Ru", "Ru", "O", "O", "Ru", "O", "Ru", "O", "O", "O", "O", "O", "O", "Ru", "Ru", "O", "Ru", "Ru", "O", "Ru", "Ru", "Ru", "Ru", "O", "O", "O", "O", "O", "O", "O", "O", "O", "O", "O", "O", "O", "O", "O", "O", "Ru", "Ru", "Ru", "Ru", "Ru", "Ru", "Ru", "Ru", "O", "O", "O", "O", "O", "O", "O", "O"], "cartesian_positions_angstrom": [[-4.484, 9.815, -15.642], [0.727, 3.979, -15.736], [0.121, 5.746, -15.693], [-6.469, 5.99, -15.709], [-0.497, 7.965, -15.697], [-5.68, 3.757, -15.651], [-1.727, 1.94, -15.648], [2.621, 7.777, -15.591], [-0.938, 9.775, -15.556], [-3.838, 7.552, -15.543], [-2.608, 4.107, -15.563], [-3.626, 5.707, -15.357], [-5.255, 8.663, -14.368], [0.888, 6.875, -14.33], [-5.572, 5.144, -14.237], [-2.899, 2.614, -14.322], [-2.193, 9.398, -14.118], [-0.009, 0.471, -13.972], [-0.779, 4.496, -13.528], [-3.067, 6.094, -13.317], [-5.34, 6.974, -13.182], [-0.854, 7.236, -13.149], [1.461, 8.555, -13.107], [-1.539, 5.721, -12.791], [-1.595, 8.717, -12.83], [-0.861, 0.558, -12.595], [0.949, 4.774, -12.394], [-5.434, 4.523, -12.3], [-4.019, 7.162, -12.135], [-0.634, 9.662, -11.97], [-2.846, 8.26, -11.935], [-0.34, 1.784, -11.7], [3.071, 6.982, -11.572], [-5.102, 8.248, -11.194], [-3.774, 6.097, -10.893], [-4.812, 4.781, -10.85], [0.01, 6.316, -10.859], [-1.913, 5.04, -10.598], [-0.101, 3.94, -10.523], [0.204, 7.872, -10.526], [2.888, 5.838, -10.448], [-3.658, 3.654, -10.494], [-0.131, 9.576, -10.352], [-0.272, 2.344, -10.175], [-3.477, 9.635, -9.542], [-6.039, 5.582, -8.976], [-1.97, 9.616, -8.866], [-2.131, 1.945, -8.835], [1.346, 5.809, -8.617], [-1.158, 5.863, -8.617], [-5.761, 7.584, -7.606], [-1.886, 3.864, -7.495], [-5.809, 3.81, -7.47], [1.91, 7.751, -7.44], [-1.846, 7.759, -7.447], [0.028, 7.731, -6.059], [-3.84, 3.883, -6.148], [-3.846, 7.674, -6.176], [-7.7, 3.834, -6.1], [0.045, 3.8, -6.137], [0.0, 9.616, -4.76], [-3.846, 5.77, -4.76], [-3.846, 9.616, -4.76], [0.0, 1.923, -4.76], [0.0, 5.77, -4.76], [1.923, 5.77, -3.4], [-1.923, 1.923, -3.4], [-1.923, 5.77, -3.4], [-1.923, 9.616, -3.4], [-5.77, 5.77, -3.4], [1.923, 7.693, -2.04], [-1.923, 3.846, -2.04], [-1.923, 7.693, -2.04], [-5.77, 3.846, -2.04], [-5.77, 7.693, -2.04], [-3.846, 7.693, -0.68], [-7.693, 3.846, -0.68], [0.0, 3.846, -0.68], [0.0, 7.693, -0.68], [-3.846, 3.846, -0.68], [-3.846, 9.616, 0.68], [0.0, 1.923, 0.68], [0.0, 5.77, 0.68], [0.0, 9.616, 0.68], [-3.846, 5.77, 0.68], [-1.923, 5.77, 2.04], [-1.923, 9.616, 2.04], [-5.77, 5.77, 2.04], [1.923, 5.77, 2.04], [-1.923, 1.923, 2.04], [-1.923, 7.693, 3.4], [-5.77, 3.846, 3.4], [-5.77, 7.693, 3.4], [1.923, 7.693, 3.4], [-1.923, 3.846, 3.4], [0.0, 3.846, 4.76], [0.0, 7.693, 4.76], [-3.846, 3.846, 4.76], [-3.846, 7.693, 4.76], [-3.846, 11.539, 4.76], [-0.041, 5.759, 6.138], [0.058, 9.613, 6.095], [-3.812, 5.764, 6.167], [-3.89, 9.608, 6.102], [-0.008, 1.951, 6.096], [-1.909, 9.607, 7.34], [-5.797, 5.815, 7.46], [1.868, 5.726, 7.508], [-1.876, 1.971, 7.508], [-1.903, 5.724, 7.618], [-5.823, 3.836, 8.658], [1.946, 7.699, 8.792], [-1.992, 7.77, 8.793], [1.854, 3.792, 8.95], [-1.896, 3.795, 9.067], [-0.035, 8.234, 9.957], [-3.793, 10.878, 9.968], [-4.019, 3.699, 10.123], [-4.03, 2.097, 10.475], [-3.507, 8.508, 10.462], [-0.326, 3.316, 10.878], [-5.659, 7.966, 11.2], [0.1, 7.4, 11.337], [-7.394, 3.861, 11.429], [-4.254, 4.617, 11.505], [-2.655, 8.414, 11.987], [-4.975, 5.985, 12.138], [0.019, 1.361, 12.277], [-1.766, 5.925, 12.301], [-1.181, 4.505, 12.71], [0.673, 7.889, 12.742], [-2.804, 1.758, 12.927], [-4.061, 8.276, 12.879], [2.029, 7.068, 13.029], [-6.222, 5.438, 13.073], [-4.08, 6.573, 13.533], [-2.209, 3.94, 13.909], [-0.035, 4.639, 13.915], [-2.105, 7.022, 13.924], [1.765, 5.27, 14.027], [-4.001, 9.422, 14.041], [-0.277, 7.57, 14.021], [-3.93, 3.063, 14.09], [-1.802, 10.311, 14.066], [-1.098, 0.999, 14.298], [2.009, 3.996, 15.516], [0.114, 0.167, 15.524], [-0.649, 2.413, 15.542], [-4.37, 4.318, 15.553], [-1.817, 5.976, 15.526], [-2.42, 8.162, 15.531], [-2.924, 9.973, 15.579], [-1.095, 4.247, 15.587], [-3.581, 2.118, 15.675], [0.807, 7.996, 15.664], [-5.076, 6.071, 15.599], [1.436, 6.26, 15.706], [-2.172, 7.074, 17.145], [1.817, 5.128, 17.207], [-3.966, 3.247, 17.211], [-0.235, 1.297, 17.174], [-3.961, 6.472, 17.142], [0.006, 4.58, 17.176], [-1.91, 10.371, 17.191], [1.842, 8.38, 17.251], [-0.375, 7.621, 17.239], [-4.088, 9.569, 17.19], [-2.191, 3.879, 17.185], [-6.123, 5.715, 17.167], [-1.803, 5.981, 18.765], [-5.544, 7.884, 18.815], [-3.632, 2.127, 18.81], [-7.512, 4.052, 18.762], [-2.504, 8.173, 18.767], [1.436, 6.222, 18.817], [-4.366, 4.336, 18.785], [-0.561, 2.408, 18.766], [-1.091, 4.228, 18.755], [-5.02, 6.087, 18.836], [0.732, 7.984, 18.828], [-3.018, 9.985, 18.794], [-2.186, 7.087, 20.366], [1.844, 5.115, 20.423], [-3.963, 3.284, 20.374], [-0.244, 1.266, 20.36], [-3.916, 6.472, 20.387], [0.008, 4.549, 20.362], [-1.909, 10.37, 20.356], [1.848, 8.352, 20.346], [-0.344, 7.654, 20.412], [-4.1, 9.587, 20.391], [-2.218, 3.872, 20.304], [-6.131, 5.712, 20.421]]}}, {"contact_face": "(100)", "contact_strains_percent": [6.0, 0.3], "area_angstrom2": 88.8, "formula": "O76Ru30Si108", "electron_barrier_eV": 0.24, "hole_barrier_eV": 0.87, "interface_energy_J_per_m2": -3.87, "k_mesh": [4, 2, 1], "largest_force_eV_per_angstrom": 0.075, "relaxation_settled": true, "thickest_mixed_layer_angstrom": 2.4, "contact_atoms": 106, "contact_atoms_over_3.6_angstrom_from_the_semiconductors": 56, "structure_from_the_learned_potential": {"lattice_angstrom": [[7.693, 0.0, 0.0], [0.0, 11.539, 0.0], [3.581, -0.65, 36.789]], "species": ["O", "O", "O", "O", "O", "O", "O", "O", "O", "O", "O", "O", "Ru", "Ru", "Ru", "Ru", "Ru", "Ru", "O", "O", "O", "O", "O", "O", "O", "O", "O", "Si", "O", "Si", "Si", "Si", "O", "O", "Si", "Si", "Si", "Si", "Si", "Si", "Si", "Si", "O", "O", "Si", "Si", "Si", "Si", "Si", "Si", "Si", "Si", "Si", "Si", "Si", "Si", "Si", "Si", "Si", "Si", "Si", "Si", "Si", "Si", "Si", "Si", "Si", "Si", "Si", "Si", "Si", "Si", "Si", "Si", "Si", "Si", "Si", "Si", "Si", "Si", "Si", "Si", "Si", "Si", "Si", "Si", "Si", "Si", "Si", "Si", "Si", "Si", "Si", "Si", "Si", "Si", "Si", "Si", "Si", "Si", "Si", "Si", "Si", "Si", "Si", "Si", "Si", "Si", "Si", "Si", "Si", "Si", "Si", "Si", "Si", "Si", "Si", "Si", "Si", "Si", "Si", "Si", "Si", "Si", "Si", "Si", "Si", "Si", "O", "Si", "Si", "Si", "Si", "Si", "Si", "O", "Si", "O", "O", "Si", "Si", "Si", "Si", "O", "O", "Si", "O", "O", "O", "O", "O", "O", "O", "O", "Ru", "Ru", "Ru", "Ru", "Ru", "Ru", "O", "O", "O", "O", "O", "O", "O", "O", "O", "O", "O", "O", "Ru", "Ru", "Ru", "Ru", "Ru", "Ru", "O", "O", "O", "O", "O", "O", "O", "O", "O", "O", "O", "O", "Ru", "Ru", "Ru", "Ru", "Ru", "Ru", "O", "O", "O", "O", "O", "O", "O", "O", "O", "O", "O", "O", "Ru", "Ru", "Ru", "Ru", "Ru", "Ru"], "cartesian_positions_angstrom": [[6.626, 0.608, -16.749], [1.465, 4.451, -16.748], [1.538, 10.198, -16.7], [6.644, 6.381, -16.703], [4.048, 8.285, -16.664], [4.071, 2.49, -16.688], [6.703, 9.26, -16.33], [6.564, 3.476, -16.345], [4.045, 5.442, -16.332], [1.567, 1.576, -16.293], [1.441, 7.3, -16.258], [4.046, 11.174, -16.212], [0.693, 3.207, -15.558], [5.915, 10.9, -15.535], [5.809, 5.164, -15.559], [0.755, 9.003, -15.488], [3.229, 7.045, -15.476], [3.306, 1.332, -15.391], [0.137, 10.834, -14.591], [5.059, 6.92, -14.48], [2.426, 3.176, -14.434], [7.329, 4.548, -14.322], [5.105, 0.766, -14.288], [2.284, 8.416, -14.159], [7.672, 1.94, -13.929], [5.274, 9.675, -13.758], [2.317, 5.839, -13.584], [0.612, 0.411, -13.528], [2.273, 0.522, -13.376], [5.458, 8.037, -13.377], [7.002, 3.358, -13.242], [2.376, 4.197, -13.159], [7.049, 7.833, -13.094], [5.409, 3.143, -13.043], [5.272, 11.24, -13.027], [2.24, 7.395, -12.864], [3.313, 0.246, -12.052], [4.218, 3.554, -11.991], [0.258, 7.696, -11.689], [7.222, 11.514, -11.577], [4.074, 7.737, -11.522], [0.571, 3.844, -11.472], [2.746, 10.535, -11.196], [4.764, 4.794, -11.114], [3.745, 1.899, -10.402], [7.586, 9.576, -10.266], [0.136, 5.804, -10.249], [7.675, 1.897, -10.228], [3.54, 9.495, -10.149], [4.19, 5.948, -10.087], [5.697, 1.969, -8.956], [5.634, 9.679, -8.92], [2.076, 5.765, -8.898], [1.911, 1.856, -8.894], [1.729, 9.514, -8.727], [6.005, 5.865, -8.7], [5.755, 0.054, -7.542], [1.944, 3.817, -7.544], [5.775, 3.851, -7.499], [1.919, 11.51, -7.478], [5.787, 7.808, -7.446], [1.909, 7.607, -7.42], [3.853, -0.003, -6.134], [3.847, 3.847, -6.138], [3.853, 7.695, -6.104], [-0.02, 0.011, -6.14], [0.02, 3.834, -6.147], [-0.004, 7.698, -6.08], [3.846, 1.923, -4.76], [3.846, 5.77, -4.76], [3.846, 9.616, -4.76], [0.0, 1.923, -4.76], [0.0, 5.77, -4.76], [0.0, 9.616, -4.76], [5.77, 9.616, -3.4], [5.77, 1.923, -3.4], [5.77, 5.77, -3.4], [1.923, 9.616, -3.4], [1.923, 1.923, -3.4], [1.923, 5.77, -3.4], [5.77, 11.539, -2.04], [5.77, 3.846, -2.04], [5.77, 7.693, -2.04], [1.923, 11.539, -2.04], [1.923, 3.846, -2.04], [1.923, 7.693, -2.04], [0.0, 7.693, -0.68], [0.0, 0.0, -0.68], [0.0, 3.846, -0.68], [3.846, 7.693, -0.68], [3.846, 0.0, -0.68], [3.846, 3.846, -0.68], [0.0, 9.616, 0.68], [0.0, 1.923, 0.68], [0.0, 5.77, 0.68], [3.846, 9.616, 0.68], [3.846, 1.923, 0.68], [3.846, 5.77, 0.68], [1.923, 5.77, 2.04], [1.923, 9.616, 2.04], [1.923, 1.923, 2.04], [5.77, 5.77, 2.04], [5.77, 9.616, 2.04], [5.77, 1.923, 2.04], [1.923, 7.693, 3.4], [1.923, 11.539, 3.4], [1.923, 3.846, 3.4], [5.77, 7.693, 3.4], [5.77, 11.539, 3.4], [5.77, 3.846, 3.4], [3.846, 3.846, 4.76], [3.846, 7.693, 4.76], [3.846, 0.0, 4.76], [0.0, 3.846, 4.76], [0.0, 7.693, 4.76], [0.0, 0.0, 4.76], [3.778, 5.746, 6.137], [3.931, 9.607, 6.08], [3.938, 1.97, 6.059], [7.575, 5.771, 6.07], [7.738, 9.618, 6.206], [7.713, 1.886, 6.206], [1.763, 5.755, 7.405], [2.086, 2.088, 7.441], [2.095, 9.562, 7.494], [5.707, 5.691, 7.509], [5.74, 9.614, 7.557], [5.733, 1.888, 7.581], [2.779, 1.058, 8.553], [1.799, 7.639, 8.74], [1.585, 3.899, 8.782], [5.493, 7.622, 8.831], [5.494, 11.493, 8.958], [5.759, 3.81, 9.004], [2.246, 11.204, 9.165], [0.668, 11.472, 9.182], [7.508, 7.726, 9.823], [4.49, 7.225, 10.081], [4.594, 3.969, 10.181], [7.303, 0.231, 10.358], [7.559, 3.463, 10.413], [3.026, 4.167, 10.486], [2.97, 7.271, 10.699], [2.754, 11.078, 10.754], [7.535, 1.833, 10.917], [4.426, 11.073, 10.992], [2.746, 5.675, 11.212], [7.582, 7.314, 11.32], [4.993, 9.645, 11.398], [7.667, 10.746, 11.584], [2.634, 3.069, 11.642], [7.617, 4.493, 11.673], [2.546, 8.392, 11.765], [4.901, 0.815, 11.894], [1.703, 10.198, 12.68], [1.687, 4.486, 12.84], [6.835, 6.356, 12.844], [6.804, 0.65, 12.819], [4.228, 2.525, 12.866], [4.378, 8.343, 12.849], [0.953, 0.349, 13.525], [3.431, 9.991, 13.561], [6.113, 8.0, 13.595], [3.488, 4.217, 13.649], [0.925, 6.109, 13.639], [5.994, 2.27, 13.655], [0.924, 9.055, 13.982], [0.893, 3.234, 14.023], [3.533, 7.099, 14.04], [6.021, 5.165, 14.059], [3.442, 1.311, 14.04], [6.062, 10.941, 14.034], [4.273, 11.186, 14.884], [4.271, 5.454, 14.942], [1.699, 1.573, 14.888], [6.88, 9.3, 14.888], [1.732, 7.378, 14.886], [6.824, 3.51, 14.918], [2.503, 11.459, 15.754], [2.496, 5.732, 15.777], [7.62, 1.835, 15.748], [5.085, 9.55, 15.75], [7.664, 7.655, 15.767], [5.064, 3.782, 15.787], [5.058, 0.877, 16.177], [5.086, 6.684, 16.207], [2.486, 2.806, 16.183], [7.649, 10.509, 16.192], [2.53, 8.598, 16.185], [7.632, 4.754, 16.186], [4.263, 2.537, 17.044], [4.293, 8.339, 17.057], [1.698, 4.475, 17.046], [6.832, 0.616, 17.041], [1.721, 10.238, 17.055], [6.856, 6.416, 17.054], [3.494, 9.988, 17.922], [3.466, 4.201, 17.9], [0.908, 0.348, 17.899], [6.066, 8.07, 17.929], [0.915, 6.13, 17.93], [6.03, 2.266, 17.908], [3.486, 1.318, 18.338], [3.481, 7.103, 18.33], [0.886, 3.237, 18.319], [6.062, 10.937, 18.348], [0.939, 9.025, 18.367], [6.045, 5.173, 18.325], [4.302, 11.218, 19.206], [4.269, 5.433, 19.178], [1.685, 1.574, 19.175], [6.857, 9.289, 19.234], [1.72, 7.36, 19.215], [6.822, 3.51, 19.19]]}, "structure_relaxed_in_r2scan": {"lattice_angstrom": [[7.693, 0.0, 0.0], [0.0, 11.539, 0.0], [3.57, -0.666, 36.828]], "species": ["O", "O", "O", "O", "O", "O", "O", "O", "O", "O", "O", "O", "Ru", "Ru", "Ru", "Ru", "Ru", "Ru", "O", "O", "O", "O", "O", "O", "O", "O", "O", "Si", "O", "Si", "Si", "Si", "O", "O", "Si", "Si", "Si", "Si", "Si", "Si", "Si", "Si", "O", "O", "Si", "Si", "Si", "Si", "Si", "Si", "Si", "Si", "Si", "Si", "Si", "Si", "Si", "Si", "Si", "Si", "Si", "Si", "Si", "Si", "Si", "Si", "Si", "Si", "Si", "Si", "Si", "Si", "Si", "Si", "Si", "Si", "Si", "Si", "Si", "Si", "Si", "Si", "Si", "Si", "Si", "Si", "Si", "Si", "Si", "Si", "Si", "Si", "Si", "Si", "Si", "Si", "Si", "Si", "Si", "Si", "Si", "Si", "Si", "Si", "Si", "Si", "Si", "Si", "Si", "Si", "Si", "Si", "Si", "Si", "Si", "Si", "Si", "Si", "Si", "Si", "Si", "Si", "Si", "Si", "Si", "Si", "Si", "Si", "O", "Si", "Si", "Si", "Si", "Si", "Si", "O", "Si", "O", "O", "Si", "Si", "Si", "Si", "O", "O", "Si", "O", "O", "O", "O", "O", "O", "O", "O", "Ru", "Ru", "Ru", "Ru", "Ru", "Ru", "O", "O", "O", "O", "O", "O", "O", "O", "O", "O", "O", "O", "Ru", "Ru", "Ru", "Ru", "Ru", "Ru", "O", "O", "O", "O", "O", "O", "O", "O", "O", "O", "O", "O", "Ru", "Ru", "Ru", "Ru", "Ru", "Ru", "O", "O", "O", "O", "O", "O", "O", "O", "O", "O", "O", "O", "Ru", "Ru", "Ru", "Ru", "Ru", "Ru"], "cartesian_positions_angstrom": [[6.643, 0.63, -16.784], [1.48, 4.466, -16.78], [1.551, 10.23, -16.762], [6.647, 6.391, -16.774], [4.074, 8.306, -16.709], [4.082, 2.504, -16.739], [6.738, 9.278, -16.384], [6.59, 3.476, -16.409], [4.082, 5.462, -16.382], [1.581, 1.606, -16.329], [1.476, 7.303, -16.348], [4.077, 11.174, -16.271], [0.695, 3.23, -15.6], [5.945, 10.906, -15.595], [5.832, 5.179, -15.62], [0.795, 9.012, -15.562], [3.244, 7.063, -15.537], [3.326, 1.336, -15.448], [0.179, 10.863, -14.633], [5.072, 6.989, -14.513], [2.428, 3.207, -14.459], [7.261, 4.534, -14.282], [5.142, 0.74, -14.29], [2.251, 8.392, -14.138], [7.682, 1.954, -13.931], [5.316, 9.705, -13.748], [2.305, 5.829, -13.59], [0.617, 0.426, -13.547], [2.279, 0.546, -13.363], [5.458, 8.065, -13.377], [6.976, 3.331, -13.216], [2.381, 4.197, -13.174], [7.025, 7.806, -13.038], [5.396, 3.066, -12.967], [5.271, 11.257, -13.01], [2.212, 7.369, -12.86], [3.297, 0.249, -12.044], [4.202, 3.564, -11.963], [0.24, 7.67, -11.657], [7.246, 11.506, -11.574], [4.056, 7.741, -11.526], [0.576, 3.831, -11.458], [2.733, 10.531, -11.195], [4.776, 4.823, -11.134], [3.717, 1.906, -10.382], [7.598, 9.569, -10.264], [0.099, 5.782, -10.237], [7.675, 1.888, -10.233], [3.524, 9.491, -10.147], [4.19, 5.954, -10.084], [5.686, 1.965, -8.967], [5.63, 9.676, -8.938], [2.067, 5.757, -8.916], [1.896, 1.843, -8.878], [1.726, 9.516, -8.71], [5.987, 5.844, -8.677], [5.757, 0.046, -7.554], [1.929, 3.815, -7.546], [5.756, 3.836, -7.49], [1.924, 11.505, -7.462], [5.779, 7.806, -7.449], [1.909, 7.594, -7.426], [3.861, -0.005, -6.132], [3.832, 3.844, -6.134], [3.85, 7.695, -6.105], [-0.024, 0.011, -6.138], [0.009, 3.831, -6.145], [-0.008, 7.698, -6.085], [3.846, 1.923, -4.76], [3.846, 5.77, -4.76], [3.846, 9.616, -4.76], [0.0, 1.923, -4.76], [0.0, 5.77, -4.76], [0.0, 9.616, -4.76], [5.77, 9.616, -3.4], [5.77, 1.923, -3.4], [5.77, 5.77, -3.4], [1.923, 9.616, -3.4], [1.923, 1.923, -3.4], [1.923, 5.77, -3.4], [5.77, 11.539, -2.04], [5.77, 3.846, -2.04], [5.77, 7.693, -2.04], [1.923, 11.539, -2.04], [1.923, 3.846, -2.04], [1.923, 7.693, -2.04], [0.0, 7.693, -0.68], [0.0, 0.0, -0.68], [0.0, 3.846, -0.68], [3.846, 7.693, -0.68], [3.846, 0.0, -0.68], [3.846, 3.846, -0.68], [0.0, 9.616, 0.68], [0.0, 1.923, 0.68], [0.0, 5.77, 0.68], [3.846, 9.616, 0.68], [3.846, 1.923, 0.68], [3.846, 5.77, 0.68], [1.923, 5.77, 2.04], [1.923, 9.616, 2.04], [1.923, 1.923, 2.04], [5.77, 5.77, 2.04], [5.77, 9.616, 2.04], [5.77, 1.923, 2.04], [1.923, 7.693, 3.4], [1.923, 11.539, 3.4], [1.923, 3.846, 3.4], [5.77, 7.693, 3.4], [5.77, 11.539, 3.4], [5.77, 3.846, 3.4], [3.846, 3.846, 4.76], [3.846, 7.693, 4.76], [3.846, 0.0, 4.76], [0.0, 3.846, 4.76], [0.0, 7.693, 4.76], [0.0, 0.0, 4.76], [3.778, 5.748, 6.146], [3.949, 9.609, 6.074], [3.926, 1.956, 6.056], [7.569, 5.774, 6.065], [7.752, 9.621, 6.206], [7.708, 1.884, 6.216], [1.751, 5.779, 7.4], [2.076, 2.107, 7.438], [2.12, 9.591, 7.479], [5.708, 5.693, 7.524], [5.751, 9.609, 7.564], [5.714, 1.894, 7.583], [2.73, 1.137, 8.621], [1.754, 7.679, 8.709], [1.585, 3.923, 8.755], [5.498, 7.619, 8.865], [5.481, 11.492, 8.937], [5.755, 3.81, 9.0], [2.289, 11.221, 9.166], [0.685, 11.371, 9.162], [7.497, 7.768, 9.869], [4.443, 7.242, 10.062], [4.602, 3.994, 10.172], [7.331, 0.198, 10.327], [7.563, 3.433, 10.384], [3.029, 4.186, 10.467], [2.907, 7.273, 10.662], [2.766, 11.079, 10.762], [7.56, 1.799, 10.858], [4.438, 11.08, 10.983], [2.731, 5.682, 11.195], [7.69, 7.309, 11.345], [5.008, 9.648, 11.382], [7.68, 10.746, 11.574], [2.62, 3.101, 11.618], [7.621, 4.446, 11.644], [2.585, 8.39, 11.771], [4.903, 0.813, 11.891], [1.723, 10.204, 12.708], [1.672, 4.505, 12.864], [6.871, 6.346, 12.856], [6.81, 0.655, 12.83], [4.216, 2.538, 12.884], [4.392, 8.346, 12.845], [0.955, 0.372, 13.537], [3.454, 9.986, 13.575], [6.119, 8.052, 13.625], [3.48, 4.237, 13.674], [0.93, 6.114, 13.683], [5.984, 2.272, 13.666], [0.942, 9.068, 14.008], [0.895, 3.224, 14.019], [3.541, 7.118, 14.033], [6.035, 5.16, 14.056], [3.456, 1.31, 14.052], [6.073, 10.938, 14.032], [4.294, 11.185, 14.891], [4.286, 5.464, 14.923], [1.709, 1.575, 14.886], [6.898, 9.312, 14.904], [1.75, 7.399, 14.902], [6.834, 3.513, 14.909], [2.506, 11.448, 15.751], [2.514, 5.734, 15.783], [7.627, 1.831, 15.75], [5.098, 9.539, 15.756], [7.672, 7.66, 15.777], [5.07, 3.784, 15.782], [5.065, 0.877, 16.175], [5.096, 6.687, 16.192], [2.492, 2.808, 16.172], [7.651, 10.518, 16.195], [2.544, 8.603, 16.19], [7.644, 4.754, 16.171], [4.27, 2.546, 17.037], [4.304, 8.34, 17.063], [1.706, 4.48, 17.04], [6.841, 0.624, 17.041], [1.734, 10.249, 17.06], [6.866, 6.421, 17.052], [3.508, 10.006, 17.93], [3.478, 4.205, 17.898], [0.923, 0.359, 17.902], [6.076, 8.077, 17.934], [0.922, 6.141, 17.926], [6.037, 2.284, 17.906], [3.491, 1.337, 18.332], [3.49, 7.109, 18.323], [0.897, 3.248, 18.317], [6.079, 10.954, 18.352], [0.948, 9.038, 18.361], [6.053, 5.184, 18.32], [4.305, 11.234, 19.212], [4.269, 5.43, 19.169], [1.686, 1.578, 19.173], [6.864, 9.294, 19.23], [1.718, 7.364, 19.209], [6.822, 3.511, 19.192]]}}, {"contact_face": "(111)", "contact_strains_percent": [5.5, -0.2], "area_angstrom2": 88.8, "formula": "O72Ru30Si115", "electron_barrier_eV": 0.49, "hole_barrier_eV": 0.63, "interface_energy_J_per_m2": -3.63, "rough_electron_barriers_at_the_semiconductors_upper_and_lower_faces_from_the_field_in_its_middle_eV": [0.4, 0.58], "k_mesh": [6, 2, 1], "largest_force_eV_per_angstrom": 0.095, "relaxation_settled": true, "thickest_mixed_layer_angstrom": 4.3, "contact_atoms": 102, "contact_atoms_over_3.6_angstrom_from_the_semiconductors": 42, "structure_from_the_learned_potential": {"lattice_angstrom": [[3.846, 3.846, 0.0], [-11.539, 11.539, 0.0], [-0.997, -2.767, 38.349]], "species": ["O", "O", "O", "O", "Ru", "O", "O", "Ru", "O", "Ru", "O", "O", "O", "Ru", "O", "Ru", "Ru", "Ru", "Si", "Si", "O", "O", "O", "O", "Ru", "Si", "O", "O", "O", "O", "Si", "Si", "O", "Si", "O", "Si", "O", "O", "Si", "Si", "Si", "Si", "Si", "Si", "O", "Si", "Si", "Si", "Si", "Si", "Si", "Si", "Si", "Si", "Si", "Si", "Si", "Si", "Si", "Si", "Si", "Si", "Si", "Si", "Si", "Si", "Si", "Si", "Si", "Si", "Si", "Si", "Si", "Si", "Si", "Si", "Si", "Si", "Si", "Si", "Si", "Si", "Si", "Si", "Si", "Si", "Si", "Si", "Si", "Si", "Si", "Si", "Si", "Si", "Si", "Si", "Si", "Si", "Si", "Si", "Si", "Si", "Si", "Si", "Si", "Si", "Si", "Si", "Si", "Si", "Si", "Si", "Si", "Si", "Si", "Si", "Si", "Si", "Si", "Si", "Si", "Si", "Si", "Si", "Si", "Si", "Si", "Si", "Si", "Si", "Si", "Si", "Si", "Si", "Si", "O", "Si", "Si", "Si", "Si", "Si", "O", "Si", "O", "O", "O", "Si", "O", "Si", "Si", "O", "O", "Si", "O", "Ru", "Si", "O", "O", "O", "Si", "O", "Ru", "O", "O", "Ru", "O", "O", "Ru", "O", "O", "O", "Ru", "Ru", "O", "O", "Ru", "O", "O", "Ru", "Ru", "Ru", "O", "O", "O", "O", "O", "O", "Ru", "Ru", "Ru", "O", "O", "O", "O", "O", "O", "Ru", "Ru", "Ru", "O", "O", "O", "O", "O", "O", "Ru", "Ru", "Ru", "O", "O", "O", "O", "O", "O", "Ru", "Ru", "Ru"], "cartesian_positions_angstrom": [[0.742, 3.713, -16.925], [-2.039, 9.068, -16.987], [-8.606, 10.238, -16.944], [-1.82, 2.112, -16.78], [-5.074, 12.04, -16.869], [-6.977, 12.414, -16.742], [-0.421, 6.588, -16.68], [-2.287, 7.142, -16.642], [-9.443, 12.892, -16.596], [0.223, 1.848, -16.563], [-6.895, 8.138, -16.69], [-4.273, 7.782, -16.536], [-2.702, 5.069, -16.363], [-4.427, 5.899, -16.099], [3.597, 3.638, -15.852], [0.547, 5.217, -15.677], [-8.335, 11.569, -15.674], [-1.619, 3.603, -15.593], [-5.168, 10.33, -15.204], [-6.818, 8.504, -15.082], [-6.866, 10.216, -14.858], [-2.464, 7.679, -14.624], [-4.521, 11.814, -14.672], [-0.332, 2.295, -14.499], [-4.602, 8.14, -14.543], [3.21, 3.33, -14.285], [-9.56, 10.846, -14.228], [-0.843, 4.85, -14.193], [1.635, 3.991, -14.116], [-8.539, 13.204, -14.028], [0.11, 3.596, -13.593], [-1.692, 7.961, -13.248], [-0.124, 7.474, -13.176], [-9.051, 11.856, -13.066], [-1.865, 9.525, -12.857], [-5.863, 7.304, -12.793], [-2.509, 7.198, -12.064], [-5.607, 11.497, -12.077], [-11.203, 11.581, -11.994], [-3.172, 3.463, -11.73], [-7.21, 11.546, -11.594], [-0.704, 3.609, -11.461], [-4.034, 11.561, -11.504], [-3.934, 7.765, -11.415], [-3.803, 4.671, -10.87], [-7.561, 13.562, -10.418], [-0.057, 1.713, -10.332], [-0.042, 5.56, -10.314], [-7.646, 9.668, -10.22], [-3.857, 9.693, -10.109], [-3.911, 5.978, -9.911], [-9.574, 13.471, -9.042], [1.893, 5.608, -8.909], [-9.599, 9.689, -8.901], [-5.786, 9.621, -8.797], [-1.858, 5.845, -8.794], [-1.999, 9.649, -8.682], [-1.914, 3.794, -7.567], [-9.591, 11.6, -7.552], [1.919, 3.759, -7.509], [-5.786, 11.596, -7.513], [-5.799, 7.739, -7.396], [-1.894, 7.704, -7.389], [-7.737, 7.707, -6.101], [-7.7, 11.555, -6.138], [-3.79, 3.849, -6.114], [-3.848, 7.69, -6.088], [-11.524, 11.539, -6.157], [-0.008, 3.82, -6.149], [-7.693, 9.616, -4.76], [-7.693, 13.462, -4.76], [-3.846, 5.77, -4.76], [-3.846, 9.616, -4.76], [0.0, 1.923, -4.76], [0.0, 5.77, -4.76], [-5.77, 5.77, -3.4], [-5.77, 9.616, -3.4], [-1.923, 1.923, -3.4], [-1.923, 5.77, -3.4], [-9.616, 9.616, -3.4], [-9.616, 13.462, -3.4], [-5.77, 7.693, -2.04], [-5.77, 11.539, -2.04], [-1.923, 3.846, -2.04], [-1.923, 7.693, -2.04], [-9.616, 11.539, -2.04], [1.923, 3.846, -2.04], [-3.846, 3.846, -0.68], [-3.846, 7.693, -0.68], [-11.539, 11.539, -0.68], [0.0, 3.846, -0.68], [-7.693, 7.693, -0.68], [-7.693, 11.539, -0.68], [-3.846, 5.77, 0.68], [-3.846, 9.616, 0.68], [0.0, 1.923, 0.68], [0.0, 5.77, 0.68], [-7.693, 9.616, 0.68], [-7.693, 13.462, 0.68], [-1.923, 1.923, 2.04], [-1.923, 5.77, 2.04], [-9.616, 9.616, 2.04], [-9.616, 13.462, 2.04], [-5.77, 5.77, 2.04], [-5.77, 9.616, 2.04], [-1.923, 3.846, 3.4], [-1.923, 7.693, 3.4], [-9.616, 11.539, 3.4], [1.923, 3.846, 3.4], [-5.77, 7.693, 3.4], [-5.77, 11.539, 3.4], [-11.539, 11.539, 4.76], [0.0, 3.846, 4.76], [-7.693, 7.693, 4.76], [-7.693, 11.539, 4.76], [-3.846, 3.846, 4.76], [-3.846, 7.693, 4.76], [0.006, 1.925, 6.204], [0.002, 5.762, 6.162], [-7.712, 9.608, 6.124], [-7.719, 13.45, 6.08], [-3.84, 5.781, 6.126], [-3.802, 9.625, 6.059], [-5.702, 9.581, 7.37], [-5.777, 5.851, 7.465], [-5.851, 13.425, 7.45], [-9.537, 13.381, 7.546], [-1.927, 5.843, 7.537], [1.894, 5.752, 7.604], [-5.758, 11.459, 8.724], [-2.276, 3.92, 8.795], [-1.998, 7.832, 8.851], [-5.656, 7.766, 8.831], [2.094, 3.752, 8.944], [-9.564, 11.401, 8.934], [0.773, 3.453, 9.902], [-7.682, 8.195, 9.941], [-7.591, 10.645, 9.991], [-4.016, 4.45, 10.264], [0.145, 0.144, 10.404], [-3.807, 7.703, 10.453], [-3.989, 6.061, 10.559], [0.37, 2.392, 11.075], [-4.352, 9.086, 11.353], [-1.039, 3.057, 11.581], [-7.54, 14.59, 11.82], [-4.138, 10.702, 11.853], [-0.535, 5.796, 11.894], [-7.299, 10.87, 12.256], [-0.981, 7.38, 12.246], [1.521, 2.391, 12.236], [-5.642, 11.112, 12.542], [-1.123, 4.403, 12.491], [-2.688, 4.743, 12.799], [-2.925, 8.28, 12.901], [-8.522, 13.803, 12.861], [-8.147, 12.171, 12.866], [-7.842, 9.534, 12.893], [-2.925, 10.532, 12.902], [-3.037, 6.147, 13.681], [-0.132, 4.006, 13.699], [-5.336, 12.557, 14.13], [-8.342, 14.054, 14.453], [-4.38, 5.933, 14.657], [-1.169, 7.821, 14.653], [-1.844, 5.862, 14.902], [-3.288, 3.223, 15.072], [-0.187, 2.471, 15.028], [2.152, 4.967, 15.055], [-5.864, 8.767, 14.942], [-10.576, 12.442, 15.03], [-6.358, 6.974, 14.962], [-8.652, 11.994, 15.078], [-6.754, 11.6, 15.098], [-4.361, 11.214, 15.114], [0.265, 5.029, 15.375], [-2.856, 8.806, 15.049], [-9.035, 10.092, 15.383], [3.362, 3.921, 16.159], [-5.749, 10.201, 16.124], [-3.184, 4.946, 16.252], [0.315, 5.35, 17.245], [-8.767, 11.824, 17.035], [-6.202, 6.65, 16.901], [-2.023, 3.85, 17.393], [-7.175, 14.108, 17.286], [-4.648, 8.956, 17.259], [-0.031, 3.396, 17.266], [-9.098, 9.848, 17.309], [-2.725, 8.521, 17.198], [1.926, 2.997, 17.236], [-7.161, 9.376, 17.235], [-0.738, 8.039, 17.369], [-0.374, 1.416, 17.549], [-5.614, 11.705, 17.5], [-3.039, 6.523, 17.398], [-8.598, 13.223, 18.394], [-6.091, 8.064, 18.275], [0.4, 6.827, 18.496], [-0.109, 3.183, 19.248], [-9.18, 9.627, 19.262], [-2.709, 8.372, 19.181], [1.501, 5.512, 19.568], [-7.607, 11.898, 19.529], [-4.958, 6.83, 19.378], [-0.4, 1.19, 19.504], [-5.668, 11.492, 19.448], [-3.047, 6.415, 19.382], [-10.009, 12.343, 19.5], [-3.709, 11.095, 19.376], [-1.059, 5.95, 19.495], [-8.405, 14.596, 19.787], [-6.018, 9.508, 19.587], [-3.324, 4.434, 19.752], [-9.022, 11.004, 20.616], [-2.55, 9.928, 20.439], [0.012, 4.623, 20.526]]}, "structure_relaxed_in_r2scan": {"lattice_angstrom": [[3.846, 3.846, 0.0], [-11.539, 11.539, 0.0], [-1.112, -2.79, 38.271]], "species": ["O", "O", "O", "O", "Ru", "O", "O", "Ru", "O", "Ru", "O", "O", "O", "Ru", "O", "Ru", "Ru", "Ru", "Si", "Si", "O", "O", "O", "O", "Ru", "Si", "O", "O", "O", "O", "Si", "Si", "O", "Si", "O", "Si", "O", "O", "Si", "Si", "Si", "Si", "Si", "Si", "O", "Si", "Si", "Si", "Si", "Si", "Si", "Si", "Si", "Si", "Si", "Si", "Si", "Si", "Si", "Si", "Si", "Si", "Si", "Si", "Si", "Si", "Si", "Si", "Si", "Si", "Si", "Si", "Si", "Si", "Si", "Si", "Si", "Si", "Si", "Si", "Si", "Si", "Si", "Si", "Si", "Si", "Si", "Si", "Si", "Si", "Si", "Si", "Si", "Si", "Si", "Si", "Si", "Si", "Si", "Si", "Si", "Si", "Si", "Si", "Si", "Si", "Si", "Si", "Si", "Si", "Si", "Si", "Si", "Si", "Si", "Si", "Si", "Si", "Si", "Si", "Si", "Si", "Si", "Si", "Si", "Si", "Si", "Si", "Si", "Si", "Si", "Si", "Si", "Si", "Si", "O", "Si", "Si", "Si", "Si", "Si", "O", "Si", "O", "O", "O", "Si", "O", "Si", "Si", "O", "O", "Si", "O", "Ru", "Si", "O", "O", "O", "Si", "O", "Ru", "O", "O", "Ru", "O", "O", "Ru", "O", "O", "O", "Ru", "Ru", "O", "O", "Ru", "O", "O", "Ru", "Ru", "Ru", "O", "O", "O", "O", "O", "O", "Ru", "Ru", "Ru", "O", "O", "O", "O", "O", "O", "Ru", "Ru", "Ru", "O", "O", "O", "O", "O", "O", "Ru", "Ru", "Ru", "O", "O", "O", "O", "O", "O", "Ru", "Ru", "Ru"], "cartesian_positions_angstrom": [[0.651, 3.781, -16.926], [-1.984, 9.045, -16.919], [-8.558, 10.269, -16.918], [-1.774, 2.099, -16.801], [-5.079, 12.105, -16.77], [-6.96, 12.476, -16.673], [-0.407, 6.589, -16.72], [-2.277, 7.128, -16.633], [-9.412, 12.95, -16.567], [0.278, 1.872, -16.53], [-6.898, 8.115, -16.615], [-4.267, 7.746, -16.469], [-2.664, 5.064, -16.388], [-4.359, 5.852, -15.964], [3.613, 3.669, -15.844], [0.569, 5.265, -15.656], [-8.316, 11.593, -15.642], [-1.629, 3.59, -15.577], [-5.155, 10.306, -15.178], [-6.806, 8.494, -15.01], [-6.854, 10.193, -14.778], [-2.357, 7.676, -14.608], [-4.511, 11.797, -14.605], [-0.319, 2.293, -14.498], [-4.568, 8.106, -14.473], [3.256, 3.341, -14.263], [-9.628, 10.901, -14.206], [-0.808, 4.836, -14.17], [1.66, 3.986, -14.108], [-8.504, 13.21, -14.008], [0.141, 3.583, -13.576], [-1.618, 7.904, -13.213], [-0.047, 7.442, -13.138], [-9.041, 11.868, -13.039], [-1.865, 9.449, -12.769], [-5.882, 7.218, -12.832], [-2.464, 7.114, -12.062], [-5.619, 11.465, -12.062], [-11.192, 11.584, -11.948], [-3.127, 3.437, -11.674], [-7.218, 11.534, -11.578], [-0.669, 3.59, -11.431], [-4.046, 11.532, -11.5], [-3.885, 7.744, -11.462], [-3.825, 4.628, -10.836], [-7.562, 13.552, -10.401], [-0.053, 1.699, -10.282], [-0.024, 5.538, -10.281], [-7.65, 9.648, -10.231], [-3.838, 9.657, -10.124], [-3.938, 5.968, -9.927], [-9.567, 13.46, -9.018], [1.896, 5.602, -8.869], [-9.595, 9.678, -8.894], [-5.779, 9.597, -8.816], [-1.869, 5.868, -8.812], [-2.006, 9.651, -8.673], [-1.926, 3.809, -7.576], [-9.584, 11.586, -7.543], [1.915, 3.751, -7.484], [-5.779, 11.577, -7.525], [-5.798, 7.739, -7.393], [-1.896, 7.708, -7.386], [-7.737, 7.706, -6.102], [-7.69, 11.55, -6.138], [-3.793, 3.852, -6.111], [-3.849, 7.688, -6.088], [-11.519, 11.536, -6.151], [-0.021, 3.822, -6.148], [-7.693, 9.616, -4.76], [-7.693, 13.462, -4.76], [-3.846, 5.77, -4.76], [-3.846, 9.616, -4.76], [0.0, 1.923, -4.76], [0.0, 5.77, -4.76], [-5.77, 5.77, -3.4], [-5.77, 9.616, -3.4], [-1.923, 1.923, -3.4], [-1.923, 5.77, -3.4], [-9.616, 9.616, -3.4], [-9.616, 13.462, -3.4], [-5.77, 7.693, -2.04], [-5.77, 11.539, -2.04], [-1.923, 3.846, -2.04], [-1.923, 7.693, -2.04], [-9.616, 11.539, -2.04], [1.923, 3.846, -2.04], [-3.846, 3.846, -0.68], [-3.846, 7.693, -0.68], [-11.539, 11.539, -0.68], [0.0, 3.846, -0.68], [-7.693, 7.693, -0.68], [-7.693, 11.539, -0.68], [-3.846, 5.77, 0.68], [-3.846, 9.616, 0.68], [0.0, 1.923, 0.68], [0.0, 5.77, 0.68], [-7.693, 9.616, 0.68], [-7.693, 13.462, 0.68], [-1.923, 1.923, 2.04], [-1.923, 5.77, 2.04], [-9.616, 9.616, 2.04], [-9.616, 13.462, 2.04], [-5.77, 5.77, 2.04], [-5.77, 9.616, 2.04], [-1.923, 3.846, 3.4], [-1.923, 7.693, 3.4], [-9.616, 11.539, 3.4], [1.923, 3.846, 3.4], [-5.77, 7.693, 3.4], [-5.77, 11.539, 3.4], [-11.539, 11.539, 4.76], [0.0, 3.846, 4.76], [-7.693, 7.693, 4.76], [-7.693, 11.539, 4.76], [-3.846, 3.846, 4.76], [-3.846, 7.693, 4.76], [-0.003, 1.924, 6.201], [-0.008, 5.762, 6.151], [-7.706, 9.609, 6.129], [-7.719, 13.45, 6.074], [-3.857, 5.78, 6.119], [-3.797, 9.626, 6.062], [-5.696, 9.584, 7.372], [-5.767, 5.868, 7.476], [-5.852, 13.417, 7.443], [-9.549, 13.376, 7.531], [-1.936, 5.854, 7.522], [1.884, 5.748, 7.607], [-5.744, 11.462, 8.725], [-2.387, 3.933, 8.763], [-1.961, 7.831, 8.842], [-5.6, 7.782, 8.837], [2.07, 3.74, 8.927], [-9.581, 11.396, 8.918], [0.739, 3.441, 9.868], [-7.646, 8.188, 9.933], [-7.6, 10.64, 9.963], [-4.012, 4.495, 10.31], [0.107, 0.147, 10.385], [-3.726, 7.73, 10.564], [-4.065, 6.095, 10.615], [0.329, 2.392, 11.054], [-4.453, 9.11, 11.368], [-1.094, 3.052, 11.547], [-7.592, 14.594, 11.78], [-4.195, 10.715, 11.847], [-0.582, 5.784, 11.836], [-7.346, 10.871, 12.236], [-1.001, 7.353, 12.244], [1.475, 2.407, 12.218], [-5.695, 11.153, 12.514], [-1.177, 4.401, 12.45], [-2.722, 4.754, 12.814], [-2.915, 8.253, 12.848], [-8.564, 13.807, 12.835], [-8.219, 12.177, 12.825], [-7.872, 9.551, 12.914], [-3.007, 10.552, 12.922], [-3.075, 6.17, 13.672], [-0.176, 4.028, 13.654], [-5.392, 12.578, 14.128], [-8.376, 14.064, 14.426], [-4.41, 5.957, 14.66], [-1.202, 7.815, 14.727], [-1.863, 5.865, 14.923], [-3.226, 3.262, 15.019], [-0.332, 2.419, 14.932], [2.07, 4.926, 14.978], [-5.962, 8.77, 15.014], [-10.639, 12.467, 15.025], [-6.427, 6.979, 14.956], [-8.713, 12.007, 15.043], [-6.831, 11.617, 15.062], [-4.444, 11.215, 15.118], [0.201, 5.134, 15.295], [-2.895, 8.849, 15.144], [-9.075, 10.107, 15.378], [3.301, 3.912, 16.126], [-5.817, 10.242, 16.123], [-3.205, 4.999, 16.245], [0.239, 5.392, 17.17], [-8.836, 11.851, 17.013], [-6.284, 6.679, 16.937], [-2.079, 3.868, 17.36], [-7.239, 14.112, 17.246], [-4.712, 9.0, 17.288], [-0.124, 3.4, 17.162], [-9.172, 9.88, 17.291], [-2.831, 8.576, 17.211], [1.848, 2.999, 17.182], [-7.248, 9.426, 17.236], [-0.865, 8.003, 17.203], [-0.446, 1.418, 17.508], [-5.686, 11.718, 17.472], [-3.155, 6.573, 17.391], [-8.679, 13.243, 18.352], [-6.166, 8.107, 18.276], [0.302, 6.817, 18.422], [-0.206, 3.194, 19.166], [-9.236, 9.66, 19.238], [-2.812, 8.378, 19.193], [1.42, 5.522, 19.512], [-7.66, 11.936, 19.502], [-5.073, 6.835, 19.394], [-0.473, 1.209, 19.436], [-5.732, 11.522, 19.422], [-3.161, 6.422, 19.38], [-10.097, 12.38, 19.457], [-3.761, 11.115, 19.371], [-1.168, 5.932, 19.416], [-8.466, 14.609, 19.718], [-6.095, 9.522, 19.603], [-3.466, 4.428, 19.659], [-9.097, 11.045, 20.589], [-2.659, 9.884, 20.469], [-0.058, 4.601, 20.452]]}}, {"contact_face": "(100)", "contact_strains_percent": [6.7, -0.3], "area_angstrom2": 88.8, "formula": "O88Ru36Si108", "electron_barrier_eV": 0.69, "hole_barrier_eV": 0.43, "interface_energy_J_per_m2": -3.91, "k_mesh": [6, 2, 1], "largest_force_eV_per_angstrom": 0.053, "relaxation_settled": true, "thickest_mixed_layer_angstrom": 2.5, "contact_atoms": 124, "contact_atoms_over_3.6_angstrom_from_the_semiconductors": 75, "structure_from_the_learned_potential": {"lattice_angstrom": [[3.846, 3.846, 0.0], [-11.539, 11.539, 0.0], [-4.775, 4.48, 39.345]], "species": ["O", "O", "O", "O", "O", "O", "O", "O", "O", "O", "O", "O", "Ru", "Ru", "Ru", "Ru", "Ru", "Ru", "O", "O", "O", "O", "O", "O", "O", "O", "Si", "O", "Si", "O", "Si", "Si", "O", "Si", "O", "Si", "Si", "Si", "O", "Si", "Si", "Si", "Si", "O", "Si", "Si", "Si", "Si", "Si", "Si", "Si", "Si", "Si", "Si", "Si", "Si", "Si", "Si", "Si", "Si", "Si", "Si", "Si", "Si", "Si", "Si", "Si", "Si", "Si", "Si", "Si", "Si", "Si", "Si", "Si", "Si", "Si", "Si", "Si", "Si", "Si", "Si", "Si", "Si", "Si", "Si", "Si", "Si", "Si", "Si", "Si", "Si", "Si", "Si", "Si", "Si", "Si", "Si", "Si", "Si", "Si", "Si", "Si", "Si", "Si", "Si", "Si", "Si", "Si", "Si", "Si", "Si", "Si", "Si", "Si", "Si", "Si", "Si", "Si", "Si", "Si", "Si", "Si", "Si", "Si", "Si", "Si", "Si", "Si", "O", "O", "Si", "Si", "Si", "Si", "Si", "Si", "O", "O", "Si", "Si", "Si", "O", "Si", "Si", "O", "O", "O", "O", "O", "O", "O", "O", "O", "Ru", "Ru", "Ru", "Ru", "Ru", "O", "O", "O", "O", "O", "O", "Ru", "O", "O", "O", "O", "O", "O", "Ru", "Ru", "Ru", "Ru", "Ru", "Ru", "O", "O", "O", "O", "O", "O", "O", "O", "O", "O", "O", "O", "Ru", "Ru", "Ru", "Ru", "Ru", "Ru", "O", "O", "O", "O", "O", "O", "O", "O", "O", "O", "O", "O", "Ru", "Ru", "Ru", "Ru", "Ru", "Ru", "O", "O", "O", "O", "O", "O", "O", "O", "O", "O", "O", "O", "Ru", "Ru", "Ru", "Ru", "Ru", "Ru"], "cartesian_positions_angstrom": [[-5.007, 9.832, -15.637], [-8.185, 10.466, -15.577], [-1.717, 9.272, -15.573], [0.792, 4.129, -15.473], [-2.432, 4.855, -15.5], [-7.537, 14.914, -15.462], [-6.924, 7.872, -15.123], [-0.436, 6.704, -15.018], [-3.66, 7.393, -15.067], [-6.244, 12.381, -15.057], [-9.434, 13.043, -14.926], [-1.154, 2.251, -14.884], [0.321, 1.023, -14.354], [-4.796, 11.13, -14.322], [-5.4, 6.799, -14.3], [-7.978, 11.769, -14.273], [-2.204, 6.262, -14.229], [0.953, 5.498, -14.193], [-3.33, 9.94, -13.39], [-0.86, 4.988, -13.344], [-6.604, 10.54, -13.332], [2.201, 4.149, -13.232], [-3.885, 6.149, -13.076], [-9.062, 10.827, -12.832], [-8.074, 8.286, -12.527], [-2.871, 3.565, -12.374], [-7.789, 9.923, -12.38], [-1.937, 7.478, -12.336], [3.488, 3.877, -12.306], [-5.5, 7.722, -12.192], [-1.308, 4.134, -12.056], [-7.02, 7.039, -12.058], [-0.442, 2.772, -11.918], [-3.768, 7.307, -11.777], [-7.822, 13.912, -11.706], [-0.469, 7.542, -11.486], [-0.435, 1.673, -10.686], [-3.713, 9.379, -10.343], [-7.446, 11.771, -10.308], [-0.465, 5.568, -10.261], [-7.546, 13.366, -10.158], [-3.966, 5.626, -10.145], [-7.515, 10.141, -10.124], [0.892, 1.915, -9.824], [1.651, 5.67, -9.069], [-5.598, 9.632, -8.913], [-9.455, 9.751, -8.853], [-1.985, 9.584, -8.803], [-9.417, 13.532, -8.747], [-2.128, 5.719, -8.717], [-2.004, 3.722, -7.541], [-5.673, 11.59, -7.545], [-5.767, 7.716, -7.516], [1.915, 3.926, -7.488], [-1.974, 7.676, -7.427], [-9.547, 11.592, -7.418], [-7.663, 7.711, -6.124], [-7.605, 11.542, -6.125], [-3.871, 3.819, -6.112], [-3.882, 7.694, -6.1], [-11.53, 11.565, -6.126], [-0.044, 3.826, -6.16], [-7.693, 9.616, -4.76], [-7.693, 13.462, -4.76], [-3.846, 5.77, -4.76], [-3.846, 9.616, -4.76], [0.0, 1.923, -4.76], [0.0, 5.77, -4.76], [-5.77, 5.77, -3.4], [-5.77, 9.616, -3.4], [-1.923, 1.923, -3.4], [-1.923, 5.77, -3.4], [-9.616, 9.616, -3.4], [-9.616, 13.462, -3.4], [-5.77, 7.693, -2.04], [-5.77, 11.539, -2.04], [-1.923, 3.846, -2.04], [-1.923, 7.693, -2.04], [-9.616, 11.539, -2.04], [1.923, 3.846, -2.04], [-3.846, 3.846, -0.68], [-3.846, 7.693, -0.68], [-11.539, 11.539, -0.68], [0.0, 3.846, -0.68], [-7.693, 7.693, -0.68], [-7.693, 11.539, -0.68], [-3.846, 5.77, 0.68], [-3.846, 9.616, 0.68], [0.0, 1.923, 0.68], [0.0, 5.77, 0.68], [-7.693, 9.616, 0.68], [-7.693, 13.462, 0.68], [-1.923, 1.923, 2.04], [-1.923, 5.77, 2.04], [-9.616, 9.616, 2.04], [-9.616, 13.462, 2.04], [-5.77, 5.77, 2.04], [-5.77, 9.616, 2.04], [-1.923, 3.846, 3.4], [-1.923, 7.693, 3.4], [-9.616, 11.539, 3.4], [1.923, 3.846, 3.4], [-5.77, 7.693, 3.4], [-5.77, 11.539, 3.4], [-11.539, 11.539, 4.76], [0.0, 3.846, 4.76], [-7.693, 7.693, 4.76], [-7.693, 11.539, 4.76], [-3.846, 3.846, 4.76], [-3.846, 7.693, 4.76], [0.018, 1.946, 6.156], [-0.02, 5.781, 6.125], [-7.72, 9.636, 6.132], [-7.64, 13.473, 6.087], [-3.895, 5.73, 6.14], [-3.84, 9.588, 6.114], [-5.774, 9.6, 7.438], [2.033, 2.033, 7.456], [-1.963, 5.69, 7.474], [-1.957, 2.02, 7.501], [-9.64, 9.67, 7.536], [-1.963, 9.476, 7.543], [-5.854, 7.633, 8.734], [-5.639, 11.519, 8.804], [-9.708, 11.689, 8.844], [2.004, 3.971, 8.842], [-2.122, 7.461, 8.957], [-1.82, 3.876, 8.979], [0.016, 0.956, 10.041], [-0.921, 7.126, 10.037], [-8.634, 11.556, 10.066], [0.176, 3.436, 10.164], [-4.128, 7.486, 10.217], [-3.788, 11.444, 10.217], [-7.088, 11.311, 10.578], [-3.326, 3.511, 10.776], [-3.963, 9.43, 11.487], [0.336, 4.13, 11.71], [-3.628, 4.757, 11.816], [-7.225, 9.248, 11.901], [-4.704, 5.967, 11.992], [-6.576, 12.941, 12.16], [-2.438, 9.257, 12.23], [0.128, 0.446, 12.269], [1.018, 5.553, 12.288], [-8.909, 9.756, 12.401], [-5.382, 9.326, 12.436], [-7.689, 14.189, 12.49], [2.57, 5.063, 12.846], [-7.389, 8.023, 13.142], [-10.171, 12.574, 13.138], [-4.382, 6.825, 13.326], [-6.805, 11.956, 13.456], [0.295, 6.364, 13.449], [-2.641, 7.42, 14.301], [-5.702, 8.131, 14.274], [0.169, 2.178, 14.346], [-8.269, 13.107, 14.369], [-5.031, 12.575, 14.378], [-1.109, 3.398, 15.04], [-3.978, 8.603, 15.082], [1.832, 2.8, 15.109], [-7.129, 9.299, 15.132], [-1.051, 7.985, 15.18], [-6.56, 13.66, 15.191], [-3.058, 3.462, 15.204], [-2.764, 5.841, 15.358], [-0.109, 0.832, 15.615], [-5.957, 6.778, 15.609], [-8.486, 11.775, 15.669], [-5.217, 11.199, 15.658], [0.583, 5.47, 15.764], [-6.982, 10.657, 16.5], [-3.802, 10.036, 16.478], [-10.207, 11.254, 16.506], [-1.185, 4.843, 16.428], [1.984, 4.216, 16.495], [-4.563, 5.594, 16.444], [-8.722, 10.113, 17.34], [-5.53, 9.496, 17.328], [-8.114, 14.586, 17.328], [-3.04, 4.2, 17.111], [0.246, 3.699, 17.331], [-2.377, 8.91, 17.349], [-6.805, 12.047, 17.823], [-7.46, 7.57, 17.822], [-10.03, 12.669, 17.811], [-1.098, 6.238, 17.775], [-1.686, 1.762, 17.826], [-4.254, 6.948, 17.778], [-8.283, 13.187, 18.651], [-5.063, 12.556, 18.664], [0.039, 2.29, 18.646], [-2.526, 7.442, 18.644], [0.664, 6.737, 18.652], [-5.714, 8.082, 18.66], [-7.166, 9.226, 19.504], [-3.981, 8.592, 19.51], [-6.538, 13.706, 19.481], [-1.464, 3.456, 19.468], [1.784, 2.798, 19.477], [-0.762, 7.938, 19.468], [-8.448, 11.782, 19.957], [-5.239, 11.156, 19.991], [-0.142, 0.888, 19.949], [-2.72, 6.031, 19.968], [0.472, 5.365, 19.968], [-5.897, 6.662, 19.981], [-6.983, 10.639, 20.816], [-3.784, 9.997, 20.841], [-10.2, 11.27, 20.776], [-1.269, 4.855, 20.8], [1.952, 4.21, 20.778], [-4.451, 5.499, 20.821], [-8.729, 10.128, 21.628], [-5.529, 9.49, 21.682], [-8.101, 14.613, 21.602], [-3.003, 4.339, 21.656], [0.205, 3.684, 21.61], [-2.329, 8.816, 21.682], [-6.792, 12.055, 22.125], [-7.428, 7.565, 22.172], [-10.012, 12.666, 22.082], [-1.091, 6.24, 22.156], [-1.727, 1.763, 22.094], [-4.281, 6.904, 22.188], [-8.27, 13.213, 22.914], [-5.048, 12.6, 22.978], [0.037, 2.257, 22.906], [-2.537, 7.414, 23.022], [0.674, 6.752, 22.966], [-5.711, 8.107, 23.026]]}, "structure_relaxed_in_r2scan": {"lattice_angstrom": [[3.846, 3.846, 0.0], [-11.539, 11.539, 0.0], [-4.795, 4.501, 39.335]], "species": ["O", "O", "O", "O", "O", "O", "O", "O", "O", "O", "O", "O", "Ru", "Ru", "Ru", "Ru", "Ru", "Ru", "O", "O", "O", "O", "O", "O", "O", "O", "Si", "O", "Si", "O", "Si", "Si", "O", "Si", "O", "Si", "Si", "Si", "O", "Si", "Si", "Si", "Si", "O", "Si", "Si", "Si", "Si", "Si", "Si", "Si", "Si", "Si", "Si", "Si", "Si", "Si", "Si", "Si", "Si", "Si", "Si", "Si", "Si", "Si", "Si", "Si", "Si", "Si", "Si", "Si", "Si", "Si", "Si", "Si", "Si", "Si", "Si", "Si", "Si", "Si", "Si", "Si", "Si", "Si", "Si", "Si", "Si", "Si", "Si", "Si", "Si", "Si", "Si", "Si", "Si", "Si", "Si", "Si", "Si", "Si", "Si", "Si", "Si", "Si", "Si", "Si", "Si", "Si", "Si", "Si", "Si", "Si", "Si", "Si", "Si", "Si", "Si", "Si", "Si", "Si", "Si", "Si", "Si", "Si", "Si", "Si", "Si", "Si", "O", "O", "Si", "Si", "Si", "Si", "Si", "Si", "O", "O", "Si", "Si", "Si", "O", "Si", "Si", "O", "O", "O", "O", "O", "O", "O", "O", "O", "Ru", "Ru", "Ru", "Ru", "Ru", "O", "O", "O", "O", "O", "O", "Ru", "O", "O", "O", "O", "O", "O", "Ru", "Ru", "Ru", "Ru", "Ru", "Ru", "O", "O", "O", "O", "O", "O", "O", "O", "O", "O", "O", "O", "Ru", "Ru", "Ru", "Ru", "Ru", "Ru", "O", "O", "O", "O", "O", "O", "O", "O", "O", "O", "O", "O", "Ru", "Ru", "Ru", "Ru", "Ru", "Ru", "O", "O", "O", "O", "O", "O", "O", "O", "O", "O", "O", "O", "Ru", "Ru", "Ru", "Ru", "Ru", "Ru"], "cartesian_positions_angstrom": [[-4.988, 9.821, -15.637], [-8.157, 10.456, -15.6], [-1.702, 9.256, -15.558], [0.817, 4.115, -15.485], [-2.411, 4.831, -15.483], [-7.521, 14.896, -15.463], [-6.91, 7.867, -15.138], [-0.43, 6.7, -15.027], [-3.648, 7.377, -15.077], [-6.228, 12.382, -15.074], [-9.446, 13.029, -14.963], [-1.118, 2.209, -14.896], [0.342, 1.004, -14.329], [-4.785, 11.142, -14.349], [-5.388, 6.805, -14.315], [-7.958, 11.75, -14.296], [-2.199, 6.256, -14.239], [0.971, 5.494, -14.212], [-3.326, 9.968, -13.386], [-0.838, 4.994, -13.337], [-6.609, 10.516, -13.335], [2.233, 4.119, -13.259], [-3.876, 6.139, -13.05], [-9.065, 10.856, -12.833], [-8.075, 8.293, -12.54], [-2.859, 3.592, -12.343], [-7.804, 9.93, -12.364], [-1.938, 7.495, -12.314], [3.468, 3.876, -12.259], [-5.484, 7.721, -12.191], [-1.298, 4.159, -12.036], [-7.012, 7.06, -12.05], [-0.412, 2.811, -11.892], [-3.762, 7.283, -11.756], [-7.828, 13.923, -11.647], [-0.465, 7.557, -11.466], [-0.441, 1.701, -10.672], [-3.724, 9.391, -10.345], [-7.39, 11.765, -10.353], [-0.472, 5.588, -10.243], [-7.537, 13.349, -10.111], [-3.973, 5.63, -10.114], [-7.522, 10.148, -10.103], [0.923, 1.898, -9.853], [1.647, 5.673, -9.069], [-5.607, 9.618, -8.917], [-9.452, 9.762, -8.833], [-2.001, 9.582, -8.793], [-9.425, 13.517, -8.737], [-2.133, 5.71, -8.7], [-2.011, 3.715, -7.531], [-5.681, 11.583, -7.547], [-5.773, 7.713, -7.51], [1.909, 3.914, -7.493], [-1.977, 7.673, -7.422], [-9.555, 11.596, -7.399], [-7.671, 7.712, -6.123], [-7.606, 11.545, -6.122], [-3.874, 3.819, -6.108], [-3.887, 7.693, -6.099], [-11.539, 11.562, -6.121], [-0.044, 3.825, -6.158], [-7.693, 9.616, -4.76], [-7.693, 13.462, -4.76], [-3.846, 5.77, -4.76], [-3.846, 9.616, -4.76], [0.0, 1.923, -4.76], [0.0, 5.77, -4.76], [-5.77, 5.77, -3.4], [-5.77, 9.616, -3.4], [-1.923, 1.923, -3.4], [-1.923, 5.77, -3.4], [-9.616, 9.616, -3.4], [-9.616, 13.462, -3.4], [-5.77, 7.693, -2.04], [-5.77, 11.539, -2.04], [-1.923, 3.846, -2.04], [-1.923, 7.693, -2.04], [-9.616, 11.539, -2.04], [1.923, 3.846, -2.04], [-3.846, 3.846, -0.68], [-3.846, 7.693, -0.68], [-11.539, 11.539, -0.68], [0.0, 3.846, -0.68], [-7.693, 7.693, -0.68], [-7.693, 11.539, -0.68], [-3.846, 5.77, 0.68], [-3.846, 9.616, 0.68], [0.0, 1.923, 0.68], [0.0, 5.77, 0.68], [-7.693, 9.616, 0.68], [-7.693, 13.462, 0.68], [-1.923, 1.923, 2.04], [-1.923, 5.77, 2.04], [-9.616, 9.616, 2.04], [-9.616, 13.462, 2.04], [-5.77, 5.77, 2.04], [-5.77, 9.616, 2.04], [-1.923, 3.846, 3.4], [-1.923, 7.693, 3.4], [-9.616, 11.539, 3.4], [1.923, 3.846, 3.4], [-5.77, 7.693, 3.4], [-5.77, 11.539, 3.4], [-11.539, 11.539, 4.76], [0.0, 3.846, 4.76], [-7.693, 7.693, 4.76], [-7.693, 11.539, 4.76], [-3.846, 3.846, 4.76], [-3.846, 7.693, 4.76], [0.012, 1.944, 6.16], [-0.024, 5.784, 6.119], [-7.718, 9.634, 6.131], [-7.636, 13.474, 6.084], [-3.899, 5.731, 6.133], [-3.837, 9.583, 6.119], [-5.773, 9.594, 7.435], [2.039, 2.013, 7.45], [-1.968, 5.704, 7.464], [-1.966, 2.015, 7.502], [-9.634, 9.67, 7.538], [-1.955, 9.458, 7.552], [-5.864, 7.624, 8.722], [-5.684, 11.51, 8.8], [-9.705, 11.684, 8.848], [1.992, 3.954, 8.832], [-2.129, 7.458, 8.963], [-1.841, 3.89, 8.96], [0.004, 0.973, 10.002], [-0.962, 7.092, 10.074], [-8.682, 11.572, 10.124], [0.146, 3.438, 10.151], [-4.137, 7.491, 10.209], [-3.806, 11.423, 10.192], [-7.124, 11.306, 10.576], [-3.346, 3.528, 10.756], [-3.976, 9.427, 11.483], [0.3, 4.142, 11.686], [-3.636, 4.768, 11.807], [-7.229, 9.211, 11.871], [-4.721, 5.977, 11.984], [-6.563, 12.954, 12.142], [-2.453, 9.256, 12.248], [0.119, 0.46, 12.224], [1.012, 5.553, 12.262], [-8.89, 9.747, 12.4], [-5.406, 9.343, 12.424], [-7.658, 14.206, 12.489], [2.558, 5.059, 12.802], [-7.379, 8.008, 13.119], [-10.201, 12.642, 13.093], [-4.378, 6.851, 13.308], [-6.81, 11.996, 13.455], [0.302, 6.352, 13.438], [-2.63, 7.455, 14.284], [-5.708, 8.144, 14.283], [0.16, 2.204, 14.359], [-8.266, 13.136, 14.39], [-5.024, 12.589, 14.396], [-1.105, 3.381, 15.076], [-3.983, 8.623, 15.086], [1.843, 2.804, 15.127], [-7.134, 9.303, 15.137], [-1.052, 8.001, 15.153], [-6.549, 13.68, 15.2], [-3.059, 3.467, 15.2], [-2.751, 5.894, 15.362], [-0.103, 0.846, 15.622], [-5.959, 6.772, 15.589], [-8.471, 11.779, 15.662], [-5.227, 11.201, 15.645], [0.568, 5.481, 15.779], [-6.984, 10.658, 16.492], [-3.81, 10.045, 16.456], [-10.194, 11.262, 16.499], [-1.181, 4.856, 16.416], [1.996, 4.225, 16.482], [-4.558, 5.601, 16.425], [-8.722, 10.107, 17.341], [-5.534, 9.486, 17.324], [-8.097, 14.585, 17.327], [-3.032, 4.215, 17.115], [0.256, 3.698, 17.328], [-2.374, 8.898, 17.32], [-6.803, 12.048, 17.812], [-7.461, 7.564, 17.806], [-10.014, 12.673, 17.797], [-1.079, 6.229, 17.764], [-1.673, 1.752, 17.81], [-4.268, 6.942, 17.764], [-8.271, 13.189, 18.649], [-5.062, 12.552, 18.663], [0.053, 2.291, 18.636], [-2.522, 7.441, 18.626], [0.667, 6.744, 18.648], [-5.71, 8.076, 18.655], [-7.167, 9.228, 19.504], [-3.976, 8.596, 19.503], [-6.531, 13.708, 19.488], [-1.448, 3.459, 19.46], [1.8, 2.803, 19.476], [-0.769, 7.955, 19.457], [-8.44, 11.781, 19.944], [-5.237, 11.152, 19.979], [-0.132, 0.89, 19.928], [-2.711, 6.034, 19.943], [0.484, 5.364, 19.95], [-5.898, 6.672, 19.973], [-6.982, 10.634, 20.807], [-3.78, 9.992, 20.834], [-10.195, 11.272, 20.767], [-1.256, 4.857, 20.778], [1.961, 4.215, 20.76], [-4.442, 5.499, 20.804], [-8.727, 10.134, 21.638], [-5.528, 9.484, 21.685], [-8.099, 14.624, 21.604], [-2.99, 4.335, 21.635], [0.216, 3.69, 21.607], [-2.327, 8.816, 21.681], [-6.792, 12.054, 22.114], [-7.431, 7.561, 22.166], [-10.006, 12.67, 22.062], [-1.077, 6.249, 22.127], [-1.726, 1.77, 22.067], [-4.266, 6.9, 22.168], [-8.27, 13.219, 22.911], [-5.048, 12.61, 22.983], [0.038, 2.267, 22.9], [-2.525, 7.422, 23.001], [0.677, 6.767, 22.953], [-5.705, 8.107, 23.018]]}}], "notes_on_the_results": {"notes": ["the chemical potentials given are in the middle of the range that the two crystals allow; the search could add or remove atoms at those, as if from a reservoir, and the interface energy includes what that gained; had the two crystals been their only source, with pure elements left over, the same cells would give about −2.8 J/m², or less if those elements reacted in turn", "at hole barriers under 0.25 eV the Fermi level is inside r²SCAN's own valence band, whose holes may hold the barrier up", "in all of its cells the two crystals have mixed, so the interface isn't abrupt: the barrier there is that of the mixed layer found, and not of the contact's own crystal and face, and the interface energy includes the heat of that reaction, as far as this thin cell and short search let it go"]}, "run_times": ["structure search with the learned potential PET-MAD, 5 runs (193 to 232 atoms): 631 to 1,134 s each on 16 vCPUs (AMD EPYC, Intel Xeon).", "r²SCAN relaxation in our DFT code, 4 runs (193 to 232 atoms): 372 to 1,021 s each on 16 vCPUs (AMD EPYC, Intel Xeon).", "r²SCAN single point in our DFT code (193 atoms): 874 s on 16 vCPUs (Intel Xeon).", "r²SCAN single point in our DFT code, 3 runs (214 to 232 atoms): 124 to 256 s each on 16 vCPUs (AMD EPYC)."]}